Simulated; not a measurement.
{"series": "Guests put into the same voids of amorphous TaN, in which only the guest changes", "guest": "Hf", "host": "amorphous TaN", "what": "One extra Hf atom, put in turn into each cell's roomiest void and the roomiest that lies 4.5 Å or more from that, and the lowest way that was found out of the place in which it comes to rest. That can be the site of a host atom, which it has pushed away. These are single hops, often uphill or with neighbours moving too, and not a path across the film.", "method": "Plane-wave PAW DFT in our DFT code, in neutral cells at the host's own lattice, with a Gaussian smearing of 0.1 eV and no vibrational terms. r²SCAN relaxed the atoms to about 0.025 eV/Å, and ran climbing-image elastic bands to 0.06, at the one k-point (¼, ¼, ¼) and without the program's default test that a top has only one unstable direction. Its energies are single points with a search for lower electronic states, on a shifted 2×2×2 mesh, with a smooth cutoff centred on 510 eV, and are extrapolated to no smearing. PBEsol and RPBE have the same structures, scaled to the host's volume in that functional, with no relaxation or search of their own, so a very low barrier can come out negative. They start from r²SCAN's state, or for a foreign guest from V to Ni afresh, with a moment on it.", "search": "The learned potential PET-MAD-S 1.6 let the guest fall, up to six times, to any lower state that it found within 2 Å or behind a barrier under 0.3 eV. It then pulled it in up to 16 directions until it rested in a well 2 Å or more away, and relaxed up to six of those paths. r²SCAN ran up to four of the lowest. From r²SCAN's start, another learned potential then made bands to up to 32 points around the guest, and r²SCAN ran up to three of the lowest. Where r²SCAN met a lower start, both searches proposed again from there, for up to six rounds in all. r²SCAN's lowest band from the last start that moves the guest 1.8 Å or more is given, with any that ends in a well preferred. In 2 of the voids a like guest's result pointed to a much lower path or site, so its path, or its whole structure with this guest in its place, was tried too, with more rounds from any lower start. ", "definitions": "The solution energy is the cell's with the guest, less the host's and that of an atom of the guest's element. Where the host relaxed to a lower state once the guest was taken out, that state is the reference (host_settled_by_eV). The barrier is the path's top over its start, and the top over the element is the sum of those two. Any settling of the glass along the path counts in its top and end. Where the guest's resting place includes the chief moves of a still lower state, which the same cell reached once a guest was taken out in another run, that one is the reference (host_settled_in_another_run_by_eV). An element's reference is its crystal, relaxed in each functional: hexagonal close-packed Hf. A rate is (kT/h) exp(−barrier/kT), with that prefactor assumed, for a guest that is already at the start. It ignores the hop back, and so is no rate of diffusion. Neighbours lie within 0.45 Å of the sum of the two covalent radii. Charges and volumes are Bader's, and are null where the program warned of unstable basins at or beside the guest, and for Be, whose charges proved erratic. Moments are Hirshfeld's, and in a host that is otherwise no magnet a small one on the cell alone may be an artefact. atoms_near lists those within 3.6 Å of the guest, by their x, y and z from it in Å. band is at the one k-point, and gives each image's distance of the guest from its start in Å, and its energy in eV. Of the other bands, an unfinished one was usually stopped as too high, so its top is no saddle, and one to no well ends under 0.05 eV below its top. band's_warnings are the program's own codes. estimated_change_at_a_relaxed_volume_eV comes from the pressures and the bulk modulus, and isn't included in any value.", "lab_check": "This missed its check. It rests on three loose measurements of Cu's activation energy, with a mark of 25% on average. The last probably includes the energy of solution, and our mean top over the element is 58% under it. We found no value that we could use for amorphous Ta–N, Ta–Si–N, Ti–Si–N, W–N or a carbide. In 32 scored cases in metallic glasses the same barrier was on average 53% off, and too low in all. So these single hops' barriers and rates shouldn't be taken for those of long-range diffusion. No solution energy was checked.", "known_errors": "Sites differ, so in nitrides and carbides a case's mean solution energy has a standard error of about 0.24 eV (34% of its typical size), and its mean barrier one of 0.23 eV (18%). In other hosts those are 0.16 eV (26%) and 0.18 eV (16%). A missed path leaves a barrier too high, and a missed site leaves a solution energy too high and usually its barrier too low. A settling of the glass that no run exposed counts as binding, and leaves a solution energy too low. The later rounds of the search lowered the first round's top by over 0.1 eV in 161 of 791 voids. In 5% of hops the motion across the top is chiefly the host's, so the barrier of the guest's own step may differ. In 15 cases, a search twice as hard from another seed moved 90 solution energies by a mean of 0.24 eV (31% of their mean size): 22 down and 14 up by over 0.1 eV, and at worst by 2.0. It moved 88 barriers by a mean of 0.29 eV (22% of their mean size): 22 down and 24 up by over 0.1 eV, and at worst by 2.5. It moved those 15 cases' mean barriers by a mean of 0.16 eV (12% of their mean size). Going from the one k-point to the mesh moved 1309 barriers of voids and vacancies by a mean of 0.05 eV (5% of their mean size), and a 3×3×3 mesh then moved 16 voids' barriers by a mean of 0.02 eV (1% of their mean size). VASP's r²SCAN, on the same structures, differed from 23 barriers by a mean of 0.005 eV (0.5% of their mean size). The test of a top's order left 13 voids' barriers unchanged, 12 of them in metallic glasses. Three more, in trial cells of nitrides, gave no comparison, as the repeat found a lower start. No larger cell was tried.", "the_host": {"cells": "3 periodic cells with no surface, chosen from four or five for a low energy and no strong Bragg peak, though so small a cell can be partly ordered or demixed. Learned potentials quenched them from the melt (NEP89, under 1 GPa, at about 600 K/ps; PET-MAD-S 1.6 at about 300 K/ps), with springs to keep hot anions from pairing. The learned PET-MAD-S 1.6 annealed each briefly and kept whichever of 430 or more local disturbances, swaps of unlike atoms among them, lowered it, and r²SCAN relaxed it to about zero stress. Such a glass can still settle further, and a deposited film can be more porous, less pure or crystalline.", "atoms_in_a_cell": {"N": 56, "Ta": 56}, "in_r²SCAN_without_spin": {"density_g_cm3": 13.41, "one_cell's_rough_bulk_modulus_GPa": 250, "states_at_the_Fermi_level_per_eV_and_atom": 0.26, "mean_Bader_charges_e": {"N": -1.7, "Ta": 1.7}}}, "over_the_voids": {"solution_energy_eV": {"count": 6, "mean": {"r²SCAN": -0.9, "PBEsol": -1.39, "RPBE": -0.58}, "r²SCAN's_range": [-1.62, 0.09], "r²SCAN's_standard_error": 0.26, "methods'_agreement_beyond_0.05_eV": {"on_each_member's_sign": {"agree": 5, "disagree": 1}, "on_each_pair's_order": {"agree": 13, "disagree": 0, "too_close_to_tell": 2}}}, "barrier_eV": {"count": 6, "mean": {"r²SCAN": 2.27, "PBEsol": 2.26, "RPBE": 1.98}, "r²SCAN's_range": [0.52], "r²SCAN's_standard_error": 0.43, "methods'_agreement_beyond_0.05_eV": {"on_each_member's_sign": {"agree": 6, "disagree": 0}, "on_each_pair's_order": {"agree": 15, "disagree": 0}}}, "top_over_the_element_eV": {"count": 6, "mean": {"r²SCAN": 1.37, "PBEsol": 0.87, "RPBE": 1.4}, "r²SCAN's_range": [-1.1, 3.21], "r²SCAN's_standard_error": 0.64, "methods'_agreement_beyond_0.05_eV": {"on_each_member's_sign": {"agree": 6, "disagree": 0}, "on_each_pair's_order": {"agree": 15, "disagree": 0}}}}, "voids": [{"cell": 1, "solution_energy_eV": {"PBEsol": -1.65, "RPBE": -0.94}, "barrier_eV": {"r²SCAN": 2.02, "PBEsol": 1.72, "RPBE": 1.77}, "top_over_the_element_eV": {"PBEsol": 0.07, "RPBE": 0.83}, "end_over_start_eV": {"r²SCAN": 1.39, "PBEsol": 1.5, "RPBE": 1.07}, "log10_of_the_hop's_rate_per_s": {"100 °C": {"r²SCAN": -14.4, "PBEsol": -10.3, "RPBE": -11.0, "spread": 4.1}, "400 °C": {"r²SCAN": -2.0, "PBEsol": 0.3, "RPBE": -0.1, "spread": 2.3}}, "in_r²SCAN": {"start's_distance_from_the_void_Å": 0.6, "at_the_start": {"neighbours": {"N": {"count": 6, "shortest_Å": 2.22, "mean_Å": 2.39}, "Ta": {"count": 11, "shortest_Å": 3.01, "mean_Å": 3.17}}, "charge_e": 1.8, "volume_Å³": 12.8, "moment_μB": 0.0}, "host_atoms_displaced_over_1_Å_at_the_start": {"N": 1, "Ta": 1}, "rise_in_the_cell's_pressure_on_insertion_GPa": 0.13, "estimated_change_at_a_relaxed_volume_eV": {"solution_energy": 0.0, "barrier": 0.0}, "at_the_top": {"neighbours": {"N": {"count": 5, "shortest_Å": 2.06, "mean_Å": 2.19}, "Ta": {"count": 9, "shortest_Å": 2.84, "mean_Å": 3.27}}, "charge_e": 2.11, "volume_Å³": 12.0, "moment_μB": 0.0}, "moving_most_across_the_top": "the guest", "at_the_end": {"neighbours": {"N": {"count": 5, "shortest_Å": 2.05, "mean_Å": 2.15}, "Ta": {"count": 10, "shortest_Å": 3.01, "mean_Å": 3.3}}, "charge_e": 2.17, "volume_Å³": 11.2, "moment_μB": 0.0}, "jump_Å": 3.02, "neighbours_left_behind": 10, "other_atoms_that_moved_over_1_Å": ["Ta 2.4", "N 1.6"], "band": [[0.0, 0.0], [0.1, 0.38], [0.1, 0.24], [0.2, 0.49], [0.4, 0.9], [0.5, 0.8], [0.9, 0.64], [1.2, 1.36], [2.1, 2.15], [2.7, 1.77], [3.0, 1.55]], "other_bands'_tops_eV": ["2.20", "2.50", "3.07 (unfinished)"], "moved_with_spin": false, "rise_in_the_cell's_pressure_from_start_to_top_GPa": 0.36}}, {"cell": 1, "barrier_eV": {"PBEsol": 3.53, "RPBE": 3.02}, "end_over_start_eV": {"PBEsol": 2.98, "RPBE": 2.62}, "log10_of_the_hop's_rate_per_s": {"100 °C": {"r²SCAN": -32.1, "PBEsol": -34.8, "RPBE": -27.9, "spread": 6.9}, "400 °C": {"r²SCAN": -11.8, "PBEsol": -13.3, "RPBE": -9.4, "spread": 3.9}}, "host_settled_in_another_run_by_eV": {"r²SCAN": 0.23}, "in_r²SCAN": {"start's_distance_from_the_void_Å": 0.7, "at_the_start": {"neighbours": {"N": {"count": 3, "shortest_Å": 2.18, "mean_Å": 2.21}, "Ta": {"count": 11, "shortest_Å": 2.88, "mean_Å": 3.16}}, "charge_e": 1.39, "volume_Å³": 14.1, "moment_μB": 0.0, "atoms_near": "N -1.59 0.81 -1.26; N 1.52 0.39 1.54; N -1.03 0.24 2.00; Ta -0.60 2.78 -0.45; Ta 0.69 -1.20 2.57; Ta -2.48 -1.14 -1.12; Ta 1.93 -1.05 -1.99; Ta -0.60 0.17 -3.02; Ta -0.22 -3.06 0.41; Ta 2.45 1.95 0.63; Ta 3.09 -0.86 0.72; N 1.78 -2.47 1.27; Ta -2.33 -1.22 2.03; Ta 0.17 1.82 2.77; N -0.81 -2.56 2.25"}, "host_atoms_displaced_over_1_Å_at_the_start": {"N": 1}, "rise_in_the_cell's_pressure_on_insertion_GPa": 0.76, "estimated_change_at_a_relaxed_volume_eV": {"solution_energy": -0.02, "barrier": -0.22}, "at_the_top": {"neighbours": {"N": {"count": 4, "shortest_Å": 2.07, "mean_Å": 2.23}, "Ta": {"count": 11, "shortest_Å": 2.78, "mean_Å": 3.3}}, "charge_e": 1.63, "volume_Å³": 14.7, "moment_μB": 0.0, "atoms_near": "N 0.49 -0.48 1.95; N -0.60 0.64 -1.98; N -1.66 -1.54 0.19; N -1.22 2.08 0.08; Ta -1.79 -1.20 -1.76; Ta 0.72 2.57 -0.86; Ta -0.61 -2.13 1.84; Ta 1.40 1.38 2.49; Ta -1.52 1.99 2.13; Ta -2.31 1.72 -1.73; Ta 0.47 -0.13 -3.40; N -2.72 0.37 2.07; Ta 2.24 -1.52 2.33; N 3.16 0.22 1.66"}, "moving_most_across_the_top": "the guest", "at_the_end": {"neighbours": {"N": {"count": 5, "shortest_Å": 2.05, "mean_Å": 2.17}, "Ta": {"count": 8, "shortest_Å": 2.74, "mean_Å": 3.11}}, "charge_e": 1.9, "volume_Å³": 11.8, "moment_μB": 0.0}, "jump_Å": 2.3, "neighbours_left_behind": 8, "other_atoms_that_moved_over_1_Å": ["N 1.1"], "band": [[0.0, 0.0], [0.1, 0.35], [0.1, 0.27], [0.1, 1.45], [0.5, 2.52], [1.3, 3.33], [1.9, 3.02], [2.3, 2.8]], "other_bands'_tops_eV": ["3.28 (unfinished)", "3.82 (unfinished)"], "proposed_paths_that_gave_no_band": 1, "moved_with_spin": false, "rise_in_the_cell's_pressure_from_start_to_top_GPa": 2.69}}, {"cell": 2, "solution_energy_eV": {"PBEsol": -1.16, "RPBE": -0.31}, "barrier_eV": {"r²SCAN": 1.74, "PBEsol": 1.58, "RPBE": 1.37}, "top_over_the_element_eV": {"r²SCAN": 1.04, "PBEsol": 0.42, "RPBE": 1.06}, "end_over_start_eV": {"r²SCAN": 1.09, "PBEsol": 1.07, "RPBE": 0.88}, "log10_of_the_hop's_rate_per_s": {"100 °C": {"r²SCAN": -10.7, "PBEsol": -8.5, "RPBE": -5.7, "spread": 5.0}, "400 °C": {"r²SCAN": 0.1, "PBEsol": 1.3, "RPBE": 2.9, "spread": 2.8}}, "in_r²SCAN": {"start's_distance_from_the_void_Å": 0.6, "at_the_start": {"neighbours": {"N": {"count": 6, "shortest_Å": 2.16, "mean_Å": 2.33}, "Ta": {"count": 11, "shortest_Å": 2.9, "mean_Å": 3.24}}, "charge_e": 1.97, "volume_Å³": 12.2, "moment_μB": 0.0}, "host_atoms_displaced_over_1_Å_at_the_start": {}, "rise_in_the_cell's_pressure_on_insertion_GPa": 0.65, "estimated_change_at_a_relaxed_volume_eV": {"solution_energy": -0.01, "barrier": -0.08}, "at_the_top": {"neighbours": {"N": {"count": 4, "shortest_Å": 2.08, "mean_Å": 2.25}, "Ta": {"count": 11, "shortest_Å": 2.68, "mean_Å": 3.26}}, "charge_e": 1.64, "volume_Å³": 13.5, "moment_μB": 0.0, "atoms_near": "N -0.66 -1.61 -1.13; N 1.85 1.01 -0.20; N -1.89 -0.27 1.39; N -0.87 1.93 -1.23; Ta -2.24 1.46 0.25; Ta 2.48 -1.20 0.09; Ta -2.59 -1.54 -0.16; Ta -0.09 -3.09 0.25; Ta 0.96 2.90 -0.58; N 2.21 -0.55 -2.19; Ta -0.92 0.82 2.93; Ta 1.21 -1.40 2.69; N 2.71 -0.15 1.91; Ta 1.06 -2.31 -2.33; N 1.64 -2.87 1.27"}, "moving_most_across_the_top": "N, 2.4 Å from the guest", "at_the_end": {"neighbours": {"N": {"count": 3, "shortest_Å": 2.08, "mean_Å": 2.16}, "Ta": {"count": 10, "shortest_Å": 2.72, "mean_Å": 3.13}}, "charge_e": 1.45, "volume_Å³": 13.9, "moment_μB": 0.0}, "jump_Å": 2.28, "neighbours_left_behind": 9, "other_atoms_that_moved_over_1_Å": [], "band": [[0.0, 0.0], [0.3, 0.75], [0.9, 1.19], [1.6, 1.26], [1.9, 1.68], [2.2, 1.33], [2.3, 1.1]], "other_bands'_tops_eV": ["2.12", "1.85 (unfinished)", "5.34 (unfinished)"], "moved_with_spin": false, "rise_in_the_cell's_pressure_from_start_to_top_GPa": 1.54}}, {"cell": 2, "solution_energy_eV": {"r²SCAN": -1.62, "PBEsol": -2.03, "RPBE": -1.17}, "barrier_eV": {"r²SCAN": 0.52, "PBEsol": 0.68, "RPBE": 0.51}, "top_over_the_element_eV": {"r²SCAN": -1.1, "PBEsol": -1.35, "RPBE": -0.65}, "end_over_start_eV": {"r²SCAN": 0.27, "PBEsol": 0.52, "RPBE": 0.21}, "log10_of_the_hop's_rate_per_s": {"100 °C": {"r²SCAN": 5.9, "PBEsol": 3.7, "RPBE": 6.0, "spread": 2.3}, "400 °C": {"r²SCAN": 9.3, "PBEsol": 8.1, "RPBE": 9.3, "spread": 1.2}}, "in_r²SCAN": {"start's_distance_from_the_void_Å": 0.7, "at_the_start": {"neighbours": {"N": {"count": 7, "shortest_Å": 2.11, "mean_Å": 2.38}, "Ta": {"count": 11, "shortest_Å": 3.05, "mean_Å": 3.27}}, "charge_e": 2.07, "volume_Å³": 11.9, "moment_μB": 0.0, "atoms_near": "N -2.08 0.20 -0.32; N 1.36 1.87 -0.09; N 0.32 -2.26 -0.58; N -1.28 -0.79 1.85; N 2.23 -0.49 -0.83; N -0.09 1.13 -2.22; N 1.40 0.39 2.09; Ta -2.21 1.24 1.70; Ta -0.63 -2.75 1.30; Ta -0.19 2.90 -1.17; Ta 1.92 1.15 -2.22; Ta 3.02 0.59 0.71; Ta 2.20 -2.27 0.58; Ta 0.67 2.34 2.10; Ta 1.44 -1.76 -2.28; N -0.86 3.01 0.90; Ta -3.05 -1.40 0.57; Ta 0.16 -0.61 3.51"}, "host_atoms_displaced_over_1_Å_at_the_start": {"Ta": 1}, "rise_in_the_cell's_pressure_on_insertion_GPa": 0.68, "estimated_change_at_a_relaxed_volume_eV": {"solution_energy": -0.01, "barrier": -0.02}, "at_the_top": {"neighbours": {"N": {"count": 6, "shortest_Å": 1.99, "mean_Å": 2.41}, "Ta": {"count": 11, "shortest_Å": 2.92, "mean_Å": 3.34}}, "charge_e": 2.07, "volume_Å³": 12.5, "moment_μB": 0.0, "atoms_near": "N -1.78 0.65 0.64; N 0.33 1.53 -1.43; N 0.98 -1.96 0.37; N -0.28 -1.21 -2.00; N 1.84 2.09 0.77; N -0.82 -0.42 2.76; Ta 2.15 -1.46 -1.35; Ta -0.73 -2.77 -0.72; Ta 2.45 1.42 -1.20; Ta -2.64 -1.09 1.48; Ta 0.31 3.20 -0.24; Ta 0.50 0.31 -3.20; Ta -0.14 -2.36 2.24; N 3.29 -0.30 0.11; N -2.25 0.81 -2.29; Ta -1.80 1.55 2.62"}, "moving_most_across_the_top": "the guest", "at_the_end": {"neighbours": {"N": {"count": 5, "shortest_Å": 1.98, "mean_Å": 2.2}, "Ta": {"count": 10, "shortest_Å": 2.89, "mean_Å": 3.27}}, "charge_e": 2.11, "volume_Å³": 11.9, "moment_μB": 0.0}, "jump_Å": 2.13, "neighbours_left_behind": 9, "other_atoms_that_moved_over_1_Å": [], "band": [[0.0, 0.0], [0.2, 0.11], [0.6, 0.36], [1.1], [1.4, 0.46], [1.8, 0.38], [2.1, 0.27]], "other_bands'_tops_eV": ["0.64", "6.05 (unfinished)"], "moved_with_spin": false, "rise_in_the_cell's_pressure_from_start_to_top_GPa": 0.56}}, {"cell": 3, "solution_energy_eV": {"r²SCAN": -1.36, "PBEsol": -1.88, "RPBE": -0.97}, "end_over_start_eV": {"r²SCAN": 1.16, "PBEsol": 1.39, "RPBE": 0.96}, "log10_of_the_hop's_rate_per_s": {"100 °C": {"r²SCAN": -25.7, "PBEsol": -25.5, "RPBE": -20.4, "spread": 5.3}, "400 °C": {"r²SCAN": -8.2, "PBEsol": -8.1, "RPBE": -5.3, "spread": 2.9}}, "in_r²SCAN": {"start's_distance_from_the_void_Å": 0.5, "at_the_start": {"neighbours": {"N": {"count": 5, "shortest_Å": 2.07, "mean_Å": 2.21}, "Ta": {"count": 11, "shortest_Å": 2.98, "mean_Å": 3.26}}, "charge_e": 2.06, "volume_Å³": 11.6, "moment_μB": 0.0, "atoms_near": "N -0.06 1.29 1.62; N 1.52 -0.90 -1.11; N -0.19 -1.83 1.19; N -2.12 0.49 -0.73; N 1.22 1.82 -0.97; Ta 1.87 -2.24 0.60; N -1.44 -2.27 -1.34; Ta -2.36 1.54 1.07; Ta -1.66 -0.52 -2.51; Ta 1.29 0.52 -2.75; Ta -0.77 -0.57 2.95; Ta 3.00 0.88 -0.24; Ta 1.99 0.82 2.44; N -2.53 -0.20 2.04; Ta 0.56 3.19 0.51; Ta 0.59 -2.51 -2.21; N -0.72 1.30 -3.07; N -1.58 3.15 0.01"}, "host_atoms_displaced_over_1_Å_at_the_start": {}, "rise_in_the_cell's_pressure_on_insertion_GPa": 0.7, "estimated_change_at_a_relaxed_volume_eV": {"solution_energy": -0.01, "barrier": -0.14}, "at_the_top": {"neighbours": {"N": {"count": 5, "shortest_Å": 2.06, "mean_Å": 2.12}, "Ta": {"count": 10, "shortest_Å": 2.81, "mean_Å": 3.2}}, "charge_e": 1.98, "volume_Å³": 11.0, "moment_μB": 0.0, "atoms_near": "N 1.63 -0.82 0.96; N -0.41 1.74 -1.06; N -0.70 0.91 1.75; N 0.52 -1.19 -1.73; N -0.97 -1.90 0.50; Ta -2.32 -1.21 -1.03; Ta 1.01 -2.62 -0.14; Ta -0.06 2.70 0.88; Ta 0.15 0.65 -2.83; Ta 1.11 0.50 2.74; Ta -1.92 -0.85 2.16; N -3.05 -0.08 0.49; Ta -2.65 1.71 -0.90; N 1.87 2.35 1.35; N 0.02 -1.27 3.15; N 3.27 0.30 -1.38"}, "moving_most_across_the_top": "Ta, 2.8 Å from the guest", "at_the_end": {"neighbours": {"N": {"count": 6, "shortest_Å": 2.15, "mean_Å": 2.23}, "Ta": {"count": 7, "shortest_Å": 2.82, "mean_Å": 2.99}}, "charge_e": 2.05, "volume_Å³": 11.0, "moment_μB": 0.0}, "jump_Å": 2.84, "neighbours_left_behind": 10, "other_atoms_that_moved_over_1_Å": ["Ta 1.5"], "band": [[0.0, 0.0], [0.4, 0.19], [1.0, 0.77], [1.8, 2.39], [2.1, 2.45], [2.2, 2.83], [2.4, 2.36], [2.7, 1.74], [2.8, 1.81], [2.8, 1.58], [2.8, 1.2]], "other_bands'_tops_eV": ["3.19 (unfinished)"], "moved_with_spin": false, "rise_in_the_cell's_pressure_from_start_to_top_GPa": 2.18}}, {"cell": 3, "took_the_site_of_a_host_atom": "Ta", "doubts": ["Some of these results are doubtful; see the notes after them."], "solution_energy_eV": {"r²SCAN": 0.09, "PBEsol": -0.45, "RPBE": 0.24}, "barrier_eV": {"r²SCAN": 3.12, "PBEsol": 3.22, "RPBE": 2.75}, "top_over_the_element_eV": {"r²SCAN": 3.21, "PBEsol": 2.77, "RPBE": 2.99}, "end_over_start_eV": {"r²SCAN": 2.96, "PBEsol": 3.08, "RPBE": 2.63}, "log10_of_the_hop's_rate_per_s": {"100 °C": {"r²SCAN": -29.2, "PBEsol": -30.6, "RPBE": -24.3, "spread": 6.3}, "400 °C": {"r²SCAN": -10.2, "PBEsol": -11.0, "RPBE": -7.4, "spread": 3.6}}, "host_settled_in_another_run_by_eV": {"r²SCAN": 0.38}, "in_r²SCAN": {"start's_distance_from_the_void_Å": 2.1, "at_the_start": {"neighbours": {"N": {"count": 5, "shortest_Å": 2.1, "mean_Å": 2.25}, "Ta": {"count": 9, "shortest_Å": 2.71, "mean_Å": 3.22}}, "charge_e": 2.04, "volume_Å³": 12.1, "moment_μB": 0.0, "atoms_near": "N -1.34 -1.40 0.82; N 0.59 1.74 -1.29; N 1.71 -1.49 0.17; N -0.86 -0.75 -2.00; N 1.80 1.06 1.05; Ta 2.48 0.63 -0.89; N -2.62 1.22 0.49; Ta -1.91 0.19 2.26; Ta 0.51 0.49 -2.97; Ta 0.88 1.29 2.78; Ta 0.13 -3.06 0.95; Ta -1.99 -2.32 -1.03; Ta 1.66 -2.49 -1.67; N 0.53 -2.20 2.78; Ta -1.44 2.99 1.36"}, "host_atoms_displaced_over_1_Å_at_the_start": {"Ta": 1}, "rise_in_the_cell's_pressure_on_insertion_GPa": 1.31, "estimated_change_at_a_relaxed_volume_eV": {"solution_energy": -0.05, "barrier": -0.48}, "at_the_top": {"neighbours": {"N": {"count": 3, "shortest_Å": 2.14, "mean_Å": 2.15}, "Ta": {"count": 9, "shortest_Å": 2.77, "mean_Å": 3.18}}, "charge_e": 1.54, "volume_Å³": 15.1, "moment_μB": 0.0, "atoms_near": "N 0.80 -0.10 -1.98; N 2.03 -0.60 0.41; N -2.15 -0.14 -0.02; Ta 2.31 1.44 -0.50; Ta -1.84 -1.85 1.05; Ta -2.08 1.99 -0.14; Ta 1.76 -0.39 2.40; Ta -0.51 1.50 -2.61; Ta 2.33 -1.45 -1.46; N -1.27 -3.19 -0.31; Ta 0.90 2.41 2.32; N 1.32 2.64 -2.04"}, "moving_most_across_the_top": "N, 6.4 Å from the guest", "at_the_end": {"neighbours": {"N": {"count": 3, "shortest_Å": 2.14, "mean_Å": 2.17}, "Ta": {"count": 8, "shortest_Å": 2.75, "mean_Å": 3.09}}, "charge_e": 1.55, "volume_Å³": 15.1, "moment_μB": 0.0}, "jump_Å": 2.11, "neighbours_left_behind": 7, "other_atoms_that_moved_over_1_Å": ["Ta 1.5", "N 1.4", "Ta 1.3", "N 1.2", "N 1.1"], "band": [[0.0, 0.0], [1.2, -0.03], [1.1, 0.27], [1.1, 0.57], [1.2, 0.35], [1.0, 0.65], [0.9, 1.18], [1.2, 2.52], [1.9, 2.73], [2.0, 2.99], [2.1, 2.82]], "band's_warnings": ["neb_end_point"], "other_bands'_tops_eV": ["3.80", "3.93 (unfinished)"], "moved_with_spin": false, "rise_in_the_cell's_pressure_from_start_to_top_GPa": 3.91}, "notes_on_the_results": {"doubts": ["The motion across the top is chiefly that of other atoms, so the barrier of the hopping atom's own step may differ."]}}], "run_times": ["a search for paths on the learned potential PET-MAD-S 1.6 (113 atoms): 5,181 s on 16 vCPUs (AMD EPYC).", "r²SCAN relaxations and elastic bands in our DFT code, for a guest in a void, 10 runs (113 atoms): 39 to 108 s each on one H200.", "searches for saddles and their ends with a learned potential, and not DFT, 8 runs (113 atoms): 12 to 155 s each on one shared H100.", "r²SCAN relaxations and elastic bands in our DFT code, for a guest in a void, 6 runs (113 atoms): 33 to 65 s each on one H100.", "a search for paths on the learned potential PET-MAD-S 1.6, 2 runs (113 atoms): 1,751 to 3,148 s each on 4 vCPUs (AMD EPYC).", "searches for lower electronic states, and single points in r²SCAN, PBEsol and RPBE, in our DFT code, 8 runs (112 to 113 atoms): 44 to 155 s each on one H100.", "r²SCAN relaxation of an element's crystal in our DFT code (2 atoms): 15 s on 8 vCPUs (AMD EPYC).", "PBEsol relaxation of an element's crystal in our DFT code (2 atoms): 10 s on 8 vCPUs (AMD EPYC).", "RPBE relaxation of an element's crystal in our DFT code (2 atoms): 11 s on 8 vCPUs (AMD EPYC).", "searches for lower electronic states, and single points in r²SCAN, PBEsol and RPBE, in our DFT code (112 atoms): 43 s on one H200."]}